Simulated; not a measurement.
{"material": "amorphous Hf₄₄Al₂₉Si₁₇Zr₁₀ oxynitride with 19% N", "family": "amorphous high-κ oxides", "design": {"base": "Hf", "second": "Al", "second_percent": 29, "third": "Si", "third_percent": 17, "fourth": "Zr", "fourth_percent": 10, "nitrogen": 19}, "nominal_atomic_percent": {"Al": 10.76, "Hf": 16.33, "N": 11.95, "O": 50.93, "Si": 6.31, "Zr": 3.71}, "method": "One cell of this glass, which learned potentials quenched from the melt and DFT then relaxed. One cell's values scatter about the glass's. Springs kept the hot anions from pairing. So fast a quench leaves more disorder than a real glass has, and the composition may really crystallise or unmix. VASP then calculated the cells in r²SCAN+rVV10 at one k-point, without spin. A cell counts as relaxed if no force is over 0.15 eV/Å. A learned potential proposes how the ions follow a strain or a field, and directions in which it slides are pinned. That can leave one cell's modulus a fifth too high. The moduli are Voigt's averages, an upper bound. Neighbours are counted within 1.32 times the cation's usual distance to its three nearest anions, and their means are over the cations. The mean bond length averages each kind of bond's median. The formation energy is from the elements' crystals and molecules, whose runs had their own cutoff and k-meshes, with no correction. The electrons' responses are plain r²SCAN's. The spectrum is of independent electrons on a finer mesh, with the empty bands raised by HSE06's shift. Tauc's line is fitted where α is 30,000 to 200,000 per cm, and no gap is given where it ends well below the cells' lowest transitions. The index is at 633 nm, from ε∞ in a finite field, with that spectrum's dispersion.", "check_against_measurements": {"summary": "Against measurements on dense films and bulk glasses of oxides and oxynitrides, this method's mean error, and its root-mean-square error in a change, were: density 1% low and 5% (45 cases); Young's modulus 18% low and 21% (29 cases); index 1% high and 3% (34 cases); dielectric constant κ 3% low and 37% (76 cases); Tauc gap 13% low and 23% (31 cases, and 1 with no value). Over amorphous materials of all sorts, they were 1% high and 2% for 50 bond lengths, and 1% high and 13% for 53 coordination numbers. No formation energy or thermal conductivity was compared.", "properties": {"density": {"bar": "met", "least_change_taken_as_resolved": "12%"}, "Young's modulus": {"bar": "missed, with an error in a change of 21% (23% among films), against a bar of 11% and 64% for predicting no change", "least_change_taken_as_resolved": "26%"}, "refractive index": {"bar": "missed, with an error in a change of 4.1% among films, against a bar of 3.5% and 19% for predicting no change", "least_change_taken_as_resolved": "7%"}, "dielectric constant κ": {"bar": "missed, with an error in a change of 37% (45% among films), against a bar of 15% and 90% for predicting no change", "least_change_taken_as_resolved": "57%"}, "Tauc gap": {"bar": "missed, with an error in a change of 23%, against a bar of 9% and 39% for predicting no change", "least_change_taken_as_resolved": "26%"}, "mean bond length": {"bar": "missed, with an error in a change of 2.7% among films, against a bar of 2% and 22% for predicting no change", "least_change_taken_as_resolved": "4%"}, "mean coordination number": {"bar": "missed, with an error in a change of 13% (15% among films), against a bar of 10% and 69% for predicting no change", "least_change_taken_as_resolved": "17%"}}}, "atoms_in_the_cell": {"Al": 10, "Hf": 17, "N": 12, "O": 51, "Si": 6, "Zr": 4}, "density_g_per_cm3": 6.557, "youngs_modulus_gpa": 159.982, "mean_coordination": 5.432, "mean_bond_length_angstrom": 2.014, "formation_energy_ev_per_atom": -3.05, "bulk_modulus_gpa": 131.563, "shear_modulus_gpa": 61.658, "failures": [], "structure_from_the_learned_potential": {"cubic_cell_side_angstrom": 10.706, "positions_angstrom": {"Al": [[7.733, 8.032, 2.299], [2.666, 7.429, 9.148], [3.96, 5.686, 7.534], [1.367, 4.295, 6.667], [7.146, 5.775, 7.568], [0.478, 4.031, 3.234], [0.108, 8.724, 2.969], [2.035, 6.303, 1.753], [8.482, 0.456, 3.529], [8.213, 10.564, 9.213]], "Hf": [[10.511, 9.482, 6.321], [8.958, 3.77, 5.231], [3.075, 4.487, 4.592], [0.29, 9.22, 10.069], [6.492, 3.349, 10.078], [5.104, 8.374, 8.004], [10.199, 4.571, 10.667], [0.148, 1.163, 0.944], [2.634, 0.309, 6.86], [5.784, 1.765, 4.925], [3.265, 9.92, 0.455], [5.273, 6.607, 10.645], [6.147, 5.428, 4.714], [8.134, 3.003, 2.158], [9.327, 6.92, 4.966], [5.411, 0.658, 8.757], [4.556, 7.696, 3.02]], "N": [[3.394, 7.432, 7.283], [9.255, 6.152, 9.433], [1.162, 3.352, 5.037], [4.1, 6.285, 4.445], [4.489, 1.492, 6.641], [2.101, 2.028, 7.948], [6.347, 9.835, 7.434], [3.233, 4.176, 6.88], [9.326, 2.232, 4.059], [7.921, 5.699, 5.89], [7.321, 1.609, 8.715], [6.665, 7.041, 8.872]], "O": [[4.967, 3.645, 4.5], [0.994, 5.732, 0.493], [4.402, 8.371, 9.876], [1.685, 7.7, 2.782], [2.091, 8.356, 10.607], [9.776, 0.412, 9.896], [7.481, 4.281, 3.662], [2.517, 0.641, 4.745], [4.552, 0.623, 10.661], [0.894, 7.42, 8.852], [2.558, 10.424, 2.285], [6.483, 2.217, 0.96], [10.136, 10.29, 3.998], [8.241, 3.887, 0.234], [2.028, 4.866, 2.868], [0.983, 2.192, 2.478], [8.888, 8.778, 9.603], [10.051, 7.304, 6.941], [9.42, 2.808, 7.233], [9.016, 1.176, 1.736], [7.159, 2.872, 6.095], [10.653, 9.605, 1.365], [4.762, 0.69, 3.447], [8.41, 8.727, 5.644], [0.156, 2.712, 10.179], [0.318, 8.099, 4.785], [7.376, 0.292, 5.182], [6.992, 1.544, 3.184], [1.832, 9.276, 6.225], [10.105, 5.175, 4.3], [7.367, 7.353, 0.649], [1.577, 0.217, 10.493], [7.352, 4.173, 8.303], [7.555, 9.767, 2.551], [3.768, 5.942, 9.333], [6.489, 7.107, 3.305], [3.837, 6.645, 1.453], [0.676, 10.079, 8.234], [4.921, 9.241, 1.689], [5.555, 5.733, 6.775], [9.982, 4.086, 1.917], [3.762, 9.085, 4.288], [8.886, 10.435, 7.412], [3.802, 10.099, 8.241], [0.378, 4.95, 7.964], [5.615, 4.784, 0.322], [6.812, 10.366, 10.295], [0.403, 0.774, 6.312], [4.74, 2.76, 8.893], [9.286, 7.644, 2.988], [1.708, 5.779, 5.658]], "Si": [[3.395, 10.568, 3.64], [8.09, 7.352, 9.815], [10.46, 6.434, 8.252], [3.672, 2.711, 7.616], [7.638, 9.96, 6.401], [7.817, 2.738, 7.606]], "Zr": [[2.405, 7.585, 5.325], [6.204, 0.26, 1.478], [0.177, 1.466, 8.376], [0.549, 1.477, 4.37]]}}, "structure_relaxed_by_dft": {"cubic_cell_side_angstrom": 10.688, "positions_angstrom": {"Al": [[7.716, 8.023, 2.297], [2.662, 7.412, 9.134], [3.955, 5.684, 7.505], [1.369, 4.276, 6.67], [7.137, 5.768, 7.555], [0.469, 4.018, 3.229], [0.111, 8.708, 2.96], [2.038, 6.292, 1.754], [8.473, 0.462, 3.516], [8.206, 10.556, 9.218]], "Hf": [[10.484, 9.459, 6.31], [8.978, 3.762, 5.236], [3.068, 4.471, 4.578], [0.289, 9.198, 10.045], [6.466, 3.375, 10.072], [5.085, 8.346, 7.983], [10.193, 4.555, 10.639], [0.168, 1.151, 0.955], [2.618, 0.296, 6.863], [5.785, 1.755, 4.919], [3.266, 9.904, 0.425], [5.269, 6.621, 10.646], [6.144, 5.397, 4.707], [8.126, 3.011, 2.145], [9.297, 6.909, 4.936], [5.398, 0.659, 8.75], [4.554, 7.685, 3.02]], "N": [[3.369, 7.421, 7.263], [9.238, 6.148, 9.422], [1.105, 3.348, 5.052], [4.093, 6.263, 4.443], [4.48, 1.479, 6.641], [2.094, 2.04, 7.93], [6.291, 9.818, 7.375], [3.236, 4.169, 6.856], [9.302, 2.224, 4.05], [7.926, 5.679, 5.89], [7.316, 1.592, 8.704], [6.658, 7.041, 8.857]], "O": [[4.957, 3.629, 4.498], [0.993, 5.732, 0.488], [4.388, 8.361, 9.868], [1.694, 7.684, 2.796], [2.087, 8.33, 10.597], [9.771, 0.407, 9.894], [7.478, 4.27, 3.653], [2.515, 0.639, 4.744], [4.551, 0.641, 10.657], [0.892, 7.415, 8.833], [2.552, 10.418, 2.264], [6.489, 2.211, 0.941], [10.121, 10.273, 3.98], [8.23, 3.898, 0.222], [2.016, 4.853, 2.862], [0.986, 2.2, 2.49], [8.884, 8.768, 9.588], [10.039, 7.288, 6.914], [9.403, 2.793, 7.231], [9.009, 1.174, 1.731], [7.15, 2.871, 6.079], [10.648, 9.586, 1.361], [4.764, 0.677, 3.439], [8.394, 8.719, 5.617], [0.163, 2.697, 10.172], [0.306, 8.082, 4.766], [7.385, 0.309, 5.17], [6.977, 1.549, 3.167], [1.813, 9.258, 6.203], [10.083, 5.175, 4.263], [7.357, 7.347, 0.652], [1.578, 0.212, 10.463], [7.326, 4.164, 8.291], [7.541, 9.755, 2.553], [3.801, 5.941, 9.303], [6.486, 7.1, 3.312], [3.824, 6.636, 1.46], [0.692, 10.071, 8.217], [4.911, 9.205, 1.68], [5.551, 5.733, 6.757], [9.967, 4.072, 1.905], [3.749, 9.07, 4.283], [8.859, 10.391, 7.417], [3.785, 10.082, 8.26], [0.372, 4.935, 7.965], [5.606, 4.797, 0.362], [6.795, 10.331, 10.276], [0.396, 0.767, 6.309], [4.738, 2.764, 8.885], [9.279, 7.63, 2.954], [1.695, 5.762, 5.655]], "Si": [[3.385, 10.551, 3.627], [8.076, 7.345, 9.801], [10.436, 6.427, 8.237], [3.669, 2.708, 7.603], [7.613, 9.94, 6.385], [7.795, 2.728, 7.596]], "Zr": [[2.373, 7.564, 5.297], [6.187, 0.273, 1.486], [0.174, 1.462, 8.37], [0.541, 1.471, 4.373]]}}, "run_times": ["melt and quench on the learned potential PET-MAD-S 1.6 (with VASP's single points, to correct its pressure), 6 runs (97 to 102 atoms): 3,400 to 7,755 s each on 4 vCPUs (AMD EPYC, Intel Xeon).", "r²SCAN+rVV10 relaxation in VASP, 6 runs (97 to 102 atoms): 273 to 464 s each on 16 vCPUs (AMD EPYC, Intel Xeon).", "r²SCAN response to a field in VASP, 4 runs (97 to 102 atoms): 967 to 1,720 s each on 16 vCPUs (AMD EPYC, Intel Xeon).", "r²SCAN+rVV10 force constants in VASP, 4 runs (97 to 102 atoms): 440 to 806 s each on 16 vCPUs (AMD EPYC, Intel Xeon).", "r²SCAN+rVV10 elastic constants in VASP, 6 runs (97 to 102 atoms): 675 to 4,859 s each on 16 vCPUs (AMD EPYC, Intel Xeon).", "HSE06 levels in VASP, 4 runs (97 to 102 atoms): 112 to 152 s each on 16 vCPUs (Intel Xeon).", "r²SCAN optical spectrum in VASP, 4 runs (97 to 102 atoms): 450 to 1,408 s each on 16 vCPUs (AMD EPYC, Intel Xeon)."]}